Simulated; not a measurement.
{"formula": "CaWO4", "space_group": "I4_1/a", "property": "the thermal expansion, the Grüneisen parameter, and the volume and bulk modulus when warm", "method": {"name": "quasi-harmonic phonons, starting from the crystal as relaxed in r²SCAN", "program": "The DFT code; the learned potential PET-OMAD; the learned potential PET-MAD; the learned potential PET-OMat", "settings": {"functional": "r2SCAN", "axes": true}, "run_in": "r²SCAN", "by_quantity": ["bulk modulus: r²SCAN, Reuss's bound at 300 K", "Grüneisen parameter: r²SCAN, quasi-harmonic to first order, at 300 K", "heat capacity: r²SCAN, quasi-harmonic to first order, at constant pressure, with the electrons' part, if any, at 300 K", "linear thermal expansion: r²SCAN, quasi-harmonic to first order, at 300 K; a mean over directions", "mean linear thermal expansion: r²SCAN, quasi-harmonic to first order; a mean over directions"], "in_general": "Phonons at a few wavevectors are calculated with the crystal pulled and pushed, after relaxing it in the chosen functional. Grüneisen's relation gives the expansion, at the volume of 0 K. Further anharmonicity and magnetic disorder are left out. For 50 simple crystals at 300 K, PBEsol and r²SCAN were typically 5–10% off measurement, and one time in ten a quarter off (Adachi, 2009; Corruccini and Gniewek, 1961; others). The DFT code gives the forces and stresses. Our own scripts take the compliance and the phonons by finite differences, and sum over the modes. Learned potentials, on structures that they relaxed, usually guide the choice of wavevectors and swelling.", "caveats": ["Learned potentials only chose its wavevectors and screened its stability.", "Here the full approximation takes each frequency as a straight line in the strain. In our test on seven cubic crystals, a fifth to a third of its rise over the first-order value came from that simplification.", "This first-order formula was chosen here over the full quasi-harmonic one because it matched measured expansions better, and this crystal may have been among those compared."]}, "caution": "Some of these results are doubtful; see the notes after them.", "structure": {"origin_choice": 2, "cell": {"a": 5.241, "c": 11.345}, "sites": [["Ca", "4a", 0, 0.25, 0.125], ["W", "4b", 0, 0.25, 0.625], ["O", "16f", 0.1539, 0.0086, 0.7109]], "relaxed_in": "r²SCAN", "starting_structure": "a measured one from the Crystallography Open Database"}, "values": {"mean_linear_thermal_expansion_at_300_K_by_r²SCAN_in_10⁻⁶/K": 11.8, "mean_linear_thermal_expansion_from_300_to_1000_K_by_r²SCAN_in_10⁻⁶/K": 13.1, "mean_Grüneisen_parameter_at_300_K_by_r²SCAN": 1.22, "thermal_pressure_coefficient_at_300_K_by_r²SCAN_in_MPa/K": 2.9, "Reuss_bulk_modulus_at_300_K_by_r²SCAN_in_GPa": "79.2 (and 84.2 at 0 K without vibrations)", "heat_capacity_at_constant_pressure_at_300_K_by_r²SCAN_in_J/(K·mol_of_atoms)": 19.0, "volume_at_300_K_with_vibrations_by_r²SCAN_in_Å³_per_atom": "13.17 (and 12.98 without them)", "mean_linear_thermal_expansion_at_300_K_in_the_full_quasi-harmonic_approximation_by_r²SCAN_in_10⁻⁶/K": 12.6, "share_of_the_positive_part_of_the_expansion_at_300_K_that_modes_with_a_negative_Grüneisen_parameter_cancel_by_r²SCAN_in_%": 2, "thermal_expansion_along_a_at_300_K_by_r²SCAN_in_10⁻⁶/K": 9.9, "thermal_expansion_along_b_at_300_K_by_r²SCAN_in_10⁻⁶/K": 9.9, "thermal_expansion_along_c_at_300_K_by_r²SCAN_in_10⁻⁶/K": 15.7, "lowest_thermal_expansion_in_any_direction_at_300_K_by_r²SCAN_in_10⁻⁶/K": 9.9, "highest_thermal_expansion_in_any_direction_at_300_K_by_r²SCAN_in_10⁻⁶/K": 15.7}, "notes_on_the_results": {"notes": ["Thermal expansion, quasi-harmonic to first order, in the DFT code with r²SCAN. The phonons are frozen waves at 3 special wavevectors, in supercells of up to 24 atoms, with the crystal pulled and pushed by up to 0.8%. As a check, a set that samples the zone more coarsely (2 special wavevectors, in supercells of up to 24 atoms) gives a mean coefficient of 12.0 × 10⁻⁶/K and a mean Grüneisen parameter of 1.23. Along an axis the two sets differ by up to 0.6. Both sets were chosen by the learned potentials PET-OMAD and PET-MAD, which give 11.5 and 10.9 × 10⁻⁶/K for the mean coefficient, on structures that the potentials relaxed and DFT didn't.", "At 300 K the mean linear coefficient is 11.8 × 10⁻⁶/K: 9.9 across c and 15.7 along c. The mean coefficient is 6.2 at 100 K, 10.3 at 200 K, 12.6 at 400 K, 13.0 at 500 K, 13.3 at 700 K and 13.5 at 1000 K, and averages 13.1 from 300 to 1000 K. By 1300 K its length along an axis has changed by over 1.7%, beyond which this first-order theory isn't trusted. At face value, and if the crystal stays solid, it gives 13.6 at 1300 K. The modes and the stiffness are kept as at 0 K, so a real crystal's coefficient usually rises further when hot.", "At 300 K the coefficient is the mean Grüneisen parameter, 1.22, times the heat capacity, 2.38 J/(K cm³), over three times the bulk modulus, 81.5 GPa by Reuss's bound, all at the volume that zero-point motion gives at 0 K. The first two multiply to the thermal pressure coefficient, by which the pressure rises at fixed volume: 2.90 MPa/K. The full quasi-harmonic approximation, which lets the crystal soften as it swells, gives 12.6 × 10⁻⁶/K, and in insulators tends to overshoot. Here the full approximation takes each frequency as a straight line in the strain. In our test on seven cubic crystals, a fifth to a third of its rise over the first-order value came from that simplification.", "The lowest third of the modes, at 132 cm⁻¹ on average and with 40% of their kinetic energy on W, have a Grüneisen parameter of 1.37, and add 5.7 × 10⁻⁶/K to the mean coefficient. For the middle third (287 cm⁻¹, 78% on O) those are 1.35 and 5.0, and for the highest (699 cm⁻¹, 93% on O) 0.63 and 1.2. In the coarser set of wavevectors the parameters differ from these by up to 0.04, and the frequencies by up to 2%. Modes with a negative Grüneisen parameter cancel 2% of what the rest adds. In the coarser set that share is 2%.", "If the cell were held, the thermal pressure would grow by 2.83 across c and 2.99 along c, in MPa/K. The compliances that turn that into strain, at the volume of 0 K, are S₁₁ + S₁₂ = 5.66, S₁₃ = −2.04 and S₃₃ = 9.10 per TPa.", "Zero-point motion changes the static crystal's volume by +0.77%, and warming to 300 K by a further +0.67%, which makes 13.17 Å³ per atom. That takes the bulk modulus from the static crystal's 84.2 GPa to 79.2. The heat capacity at 300 K is 18.8 J/(K·mol of atoms) at constant volume, and 19.0 at constant pressure.", "The calculated modes' frequencies follow, in cm⁻¹ at the volume of 0 K, with each one's Grüneisen parameter under an even pressure in brackets. At the zone-boundary point q = (0, 0, 1), which stands for 25.0% of the zone: 2 × 55 (1.34), 2 × 79 (0.24), 2 × 87 (1.77), 2 × 157 (0.34), 2 × 178 (1.63), 2 × 201 (1.93), 2 × 205 (1.14), 2 × 214 (3.26), 2 × 225 (0.86), 2 × 344 (1.68), 2 × 345 (0.51), 2 × 373 (0.97), 2 × 404 (0.84), 2 × 428 (1.14), 2 × 780 (0.30), 2 × 812 (0.29), 2 × 866 (0.25), 2 × 923 (0.22). At q = (1/2, 0, 1/2), which stands for 50.0% of the zone: 56 (−1.04), 69 (1.65), 86 (2.15), 104 (1.25), 112 (0.87), 114 (1.73), 156 (0.92), 158 (1.61), 172 (2.21), 172 (2.17), 200 (2.88), 200 (1.94), 202 (−0.12), 219 (1.57), 225 (1.68), 241 (1.78), 250 (2.36), 276 (0.61), 285 (1.47), 322 (0.74), 324 (1.35), 362 (0.96), 363 (1.22), 389 (0.65), 401 (0.98), 411 (0.96), 419 (0.95), 419 (0.96), 780 (0.26), 787 (0.26), 796 (0.25), 812 (0.25), 826 (0.31), 893 (0.28), 920 (0.20), 927 (0.25). At q = (1/2, 1/2, 0), which stands for 25.0% of the zone: 2 × 77 (0.72), 2 × 98 (0.84), 2 × 105 (1.44), 2 × 161 (1.62), 2 × 185 (2.33), 2 × 194 (0.56), 2 × 209 (1.05), 2 × 223 (2.63), 2 × 268 (2.31), 2 × 309 (1.30), 2 × 343 (1.10), 2 × 382 (0.91), 2 × 390 (0.73), 2 × 415 (0.86), 2 × 789 (0.26), 2 × 806 (0.21), 2 × 848 (0.28), 2 × 926 (0.23). Here q is in the reciprocal axes of the conventional cell.", "In DFT the crystal is stable at the wavevectors that were calculated, near the volume that zero-point motion gives it, and hasn't been tested elsewhere. It is stable throughout the zone in the learned potentials PET-OMAD, PET-MAD and PET-OMat, on structures that the potentials relaxed and DFT didn't. Left out are defects, melting and other changes of phase, and any anharmonicity beyond the modes' shift with strain."]}, "run_times": {"this_calculation": ["The learned potential PET-OMAD, relaxation, and quasi-harmonic phonons in supercells (12-atom unit cell): 80 s on 4 vCPUs (AMD EPYC).", "The learned potential PET-MAD, relaxation, and quasi-harmonic phonons in supercells (12-atom unit cell): 1.8 min on 4 vCPUs (AMD EPYC).", "The learned potential PET-OMat, relaxation, and quasi-harmonic phonons in supercells (12-atom unit cell): 81 s on 4 vCPUs (AMD EPYC).", "r²SCAN single point, 144 runs: from 7 s (12 atoms, 144 k-points) to 93 s (24 atoms, 36 k-points) on 4 vCPUs, summing to 1.8 h.", "Together these used 7.6 vCPU-hours."]}}